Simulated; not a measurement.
{"formula": "CoIr3", "space_group": "I4/mmm", "property": "magnetic moments under pressure", "method": {"name": "r²SCAN, from cells of slightly less and more volume with the shape and atoms relaxed, at 0 K", "program": "dft", "known_error": "In our tests of r²SCAN on three strongly magnetic metals, the net moment's fall with pressure was within 12% of the measured one in two of them, but three times too small in YFe₂, and in 29 crystals whose d ln m/d ln V was 1 or more, another meta-GGA found no magnetic order in half, and typically differed by a factor of two in the rest."}, "notes": ["The values leave out spin–orbit coupling.", "The remaining notes are on the crystal's structure and ground state.", "r²SCAN puts the magnetic metals Cr, Fe and Co too low in energy beside many of their compounds, so one that has been made can seem unstable, most of all where that element is among its competing phases.", "A non-collinear magnetic order, of which none was calculated, may be lower.", "r²SCAN can give a metal moments that are too large, or that the real one lacks, and can choose the wrong order."], "caution": "Some of these results are doubtful; see the notes after them.", "structure": {"cell": {"a": 3.804, "c": 7.494}, "sites": [["Co", "2a", 0, 0, 0], ["Ir", "2b", 0, 0, 0.5], ["Ir", "4d", 0, 0.5, 0.25]], "relaxed_in": "r²SCAN", "starting_structure": "a calculated one from the Alexandria database"}, "values": {"log_moment_slope_with_log_volume": 0.7, "hydrostatic_bulk_modulus_GPa": 320}, "ground_state": {"method": "r²SCAN", "program": "dft", "energy_above_hull_meV_per_atom": 3, "magnetic_order": "ferromagnetic"}, "notes_on_the_results": {"notes": ["With 2% less and more volume (steps of 0.02 in ln V), and the shape and atoms relaxed, in the same magnetic order, the pressure changes by +6.71 and −6.07 GPa, which is a bulk modulus of 320 GPa. Each 1% of volume changes a by 0.34% and c by 0.31%.", "The integral of the spin density's size, which is 0.74 μB per atom, changes by −1.40% when squeezed and by +1.40% when stretched, so d ln m/d ln V is 0.70. The net moment changes by −0.032 and +0.032 μB per formula unit.", "Its elastic constants didn't settle whether the structure is mechanically stable, and these results are for it with its symmetry kept.", "The remaining notes are on the crystal's structure and ground state.", "Learned potentials relaxed some other structures of this formula and put them higher, and DFT didn't calculate them, so one may still be lower."]}, "run_times": {"this_property": ["r²SCAN relaxation in a fixed cell, 5 runs (4 atoms, 3,888 k-points, spin-polarised, 1 step): 8 to 16 s each on 16 vCPUs (AMD EPYC), summing to 66 s."]}}